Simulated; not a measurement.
{"formula": "CuGa2AsTe2", "space_group": "I-4m2", "property": "point defect", "of": {"defect": "As vacancy"}, "method": {"name": "r²SCAN+rVV10 supercell at one k-point, searched from several starting structures in PBEsol, corrected for its size, and set against HSE06's band edges", "program": "VASP 6.6.1, with our DFT code for the band edges and the permittivity, and pydefect 0.10.1 for the correction", "known_error": "Seven anion vacancies' levels were 0.6 eV from measured ones on average; formation energies were 0.5 eV off for Schottky and Frenkel pairs, nearly all in halides, and a like calculation of neutral oxygen vacancies was 0.8 eV off."}, "notes": ["The remaining notes are on the crystal's structure and ground state.", "The ground state's two gaps alone don't show whether spin–orbit coupling has inverted the bands.", "r²SCAN+rVV10 puts Cu's and Ag's filled d levels too high, so such a compound's gap is typically 0.6 to 1.1 eV too narrow, and can close.", "With spin–orbit coupling a gap in r²SCAN+rVV10 is usually too narrow, unless the bands are inverted, so it needn't be nearer the real one than the gap without."], "caution": "Some of these results are doubtful; see the notes after them.", "structure": {"cell": {"a": 4.141, "c": 17.755}, "sites": [["Cu", "2a", 0, 0, 0], ["Ga", "4e", 0, 0, 0.3266], ["As", "2c", 0, 0.5, 0.25], ["Te", "4f", 0, 0.5, 0.582]], "relaxed_in": "r²SCAN+rVV10", "starting_structure": "a calculated one, made by putting other elements into a structure from the Materials Project or the Crystallography Open Database and relaxing it with the learned potential PET-OMat"}, "values": {"host_band_gap_eV": 0.94, "stable_charges": null, "transition_levels": [{"charges": "+1/-1", "above_valence_band_eV": null, "below_conduction_band_eV": null}, {"charges": "-1/-2", "above_valence_band_eV": null, "below_conduction_band_eV": null}, {"charges": "-2/-3", "above_valence_band_eV": null, "below_conduction_band_eV": null}], "formation_energy_with_fermi_level_at_valence_band_top_eV": {"+1": 2.59, "-1": null, "-2": null, "-3": 4.47}, "formation_energy_with_fermi_level_in_mid_gap_eV": null, "growth_for_these_energies": {"favours_the_defect": "most", "chemical_potentials_from_elements_at_0_K_eV": {"As": -0.48}, "in_equilibrium_with": ["the phases into which the crystal would decompose, in its place", "solid GaAs from the Materials Project", "solid CuGaTe₂ from the Materials Project", "solid Cu₃Ga from the Materials Project", "solid GaTe from the Materials Project"]}, "opposite_growth": {"chemical_potentials_from_elements_at_0_K_eV": {"As": 0.0}, "in_equilibrium_with": ["the phases into which the crystal would decompose, in its place", "elemental As"], "adds_to_formation_energy_eV": 0.48}, "unpaired_electrons": {"+1": 0, "-1": 0, "-2": 1, "-3": 0}}, "ground_state": {"method": "r²SCAN+rVV10", "program": "our DFT code", "energy_above_hull_meV_per_atom": 17, "magnetic_order": "none"}, "notes_on_the_results": {"notes": ["Charges from +3 to −3 were calculated, in a supercell of 54 atoms whose images lie 12.4 Å apart. There, at one mean-value k-point, away from Γ, VASP relaxed 19 defect structures with PBEsol, and then, with r²SCAN+rVV10, the best at each charge that the defect held. A relaxation stops, often at its first step in the second functional, once it is predicted to gain under 4 meV more in the first or 8 meV in the second, and that gain is counted. One that runs out of steps may have up to 50 meV left. The size correction (after Kumagai and Oba) uses a static permittivity of 12.3 to 12.5 by axis, from our DFT code's perturbation theory with r²SCAN. That functional gives this crystal a direct gap of only 0.42 eV, so the permittivity is a rough one, from a coarse k-mesh that avoids the points of high symmetry.", "Aligned by the mean electrostatic potential, HSE06's valence-band top lies 0.36 eV below r²SCAN+rVV10's, and its conduction-band bottom 0.19 eV above r²SCAN+rVV10's, whose gap is 0.40 eV with the supercell's settings. These values leave out spin–orbit coupling, which narrows the ground state's gap by 0.15 eV. Unless it is said below, a deep level stays put while those edges move, so its depth changes by that edge's shift.", "At a charge of −1 the hole has a wide orbital made of the band's own states, so that hole's energy is counted from the valence-band top, and moves with it from r²SCAN to HSE06. It isn't clear whether one of its orbitals shifts with a band edge from r²SCAN to HSE06, which leaves its donor level (between 0.50 and 0.86 eV below the conduction-band bottom), its acceptor level (between 0.09 and 0.44 eV above the valence-band top), its formation energy and its level (−1/−3) unsettled.", "At a charge of +1, its 4 nearest Ga (at first 2.48 Å away) move by up to 0.6 Å outwards and 0.4 Å inwards. At a charge of −1, its 4 nearest Ga (at first 2.48 Å away) move about 0.4 Å inwards. At a charge of −3, its 4 nearest Ga (at first 2.48 Å away) move about 0.65 Å inwards.", "These energies put the crystal 17 meV per atom above its competing phases of other formulas, which is within the functional's error, so it is taken as level with them, which narrows the chemical potentials' range or fixes them.", "The following capture's numbers are only for information, and aren't settled, since the energy of one of its two charges isn't. At a charge of −2 the defect can capture an electron from the conduction-band bottom, which frees 0.49 eV. The atoms then move, by 4.5 amu^½ Å in mass-weighted distance, and give 0.15 eV to phonons, so the emission peaks at 0.35 eV. By the forces that set off that motion, the phonons' mean energy is 14 meV, and so the Huang–Rhys factor is 11. That makes the band 0.11 eV wide at half its height in the cold, and 0.21 eV at 300 K. The two states' parabolas cross 0.20 eV up, which is the classical barrier to capture without light. Any error in HSE06's gap passes into these energies. This capture is at the level (−2/−3), 0.45 eV above the valence-band top and 0.49 eV below the conduction-band bottom. That isn't among the levels above, since the state at a charge of −2 misses being stable by 0.05 eV where it comes nearest. In that state, with one unpaired electron and 37% of the atoms' spin on two Ga, one Cu and two Te, its 4 nearest Ga (at first 2.48 Å away) move about 0.55 Å inwards.", "The charge −2 may be stable, since it gives way only to a state with a further hole in a wide orbital, which so small a cell favours. So its energy and levels aren't settled. That charge may be the lowest in mid-gap, so the energy there isn't settled.", "These numbers aren't settled, and are only for information. The charges that came out stable are +1, −1 and −3. With the Fermi level at the valence-band top, the formation energy came out at 3.48 eV at a charge of −1 and 4.03 eV at −2. Counted from the valence-band top, the runs put the level (+1/−1) at 0.44 eV and the level (−1/−3) at 0.50 eV. In mid-gap the formation energy came out at 3.00 eV.", "The size correction reaches 1.6 eV, so the energy at a charge of −3 is less sure."]}, "run_times": {"this_property": ["Our DFT code, r²SCAN single point, 2 runs (6 atoms): 8 s (64 k-points) and 9 s (243 k-points) on 4 vCPUs (AMD EPYC).", "Our DFT code, r²SCAN single point with band energies, 3 runs (6 atoms): from 9 s (147 k-points, bands at 4 k-points) to 16 s (144 k-points, bands at 87 k-points) on 4 vCPUs (AMD EPYC), summing to 38 s.", "Our DFT code, HSE06 single point with band energies (6 atoms, 147 k-points, bands at 4 k-points): 87 s on 16 vCPUs (AMD EPYC).", "Our DFT code, HSE06 single point (6 atoms, 147 k-points): 37 s on 16 vCPUs (AMD EPYC).", "Our DFT code, r²SCAN DFPT permittivity and Born charges with their ground state (6 atoms, 64 k-points): 4.2 min on 4 vCPUs (AMD EPYC).", "Our DFT code, r²SCAN DFPT Γ-point phonons with their ground state (6 atoms, 64 k-points): 18 min on 4 vCPUs (AMD EPYC).", "pydefect, finite-size charge corrections, 22 runs: 2 to 3 s each on 4 vCPUs, summing to 50 s.", "Its runs, timed or not, include those on the perfect crystal, and any on an element, but not those behind its hull of competing phases."]}}